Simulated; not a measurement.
{"formula": "Ba5ZrN4F2", "space_group": "Amm2", "property": "surface energy and band edges", "of": {"face": "(0 1 1)", "terminations": ["F, with Ba2N at 0.63 Å beneath it as cut", "2 Ba, with 2 N at 0.58 Å beneath it as cut"]}, "method": {"name": "r²SCAN on a slab", "program": "dft"}, "notes": ["The cut breaks 8.3 Ba–N (2.65 to 2.75 Å) and 4.1 Ba–F (2.82 Å) bonds per nm², besides 2.1 Ba–F (3.50 Å) contacts, for the two new faces together.", "The slab's two sides differ, so its energy and stress are their means, and any pair of numbers is in the order of the terminations.", "The slab is bare and stoichiometric. A learned potential (PET-OMat) chose its cut.", "The remaining notes are on the crystal's structure and ground state.", "The gap in r²SCAN is typically 20 to 30% too narrow, by our tests."], "caution": "Some of these results are doubtful; see the notes after them.", "structure": {"cell": {"a": 7.802, "b": 10.595, "c": 6.431}, "sites": [["Ba", "2a", 0, 0, 0], ["Ba", "8f", 0.2785, 0.1802, 0.4903], ["Zr", "2b", 0.5, 0, 0.0132], ["N", "4c", 0.2805, 0, 0.2041], ["N", "4e", 0.5, 0.1608, 0.8215], ["F", "4d", 0, 0.2116, 0.7641]], "relaxed_in": "r²SCAN", "starting_structure": "a calculated one from the Alexandria database", "slab": {"atoms": 36, "thickness_A": 16.5, "surface_cell": {"a": 6.2, "b": 7.8, "gamma": 90.0}}}, "values": {"mean_surface_energy_J_per_m2": null, "ionisation_energy_eV": null, "electron_affinity_eV": null}, "ground_state": {"method": "r²SCAN", "program": "dft", "energy_above_hull_meV_per_atom": 35, "magnetic_order": "none"}, "notes_on_the_results": {"notes": ["Those differ slightly, which adds to the error of any difference between the runs, and can by itself fail a check.", "As cut, the slab has an electric field inside, from a polar cut or from charge that passes between its sides, and it wasn't relaxed. Another termination of this face needn't have one. Such a field tilts a slab's levels, and makes its energy depend on its thickness. So its figures are unreliable, and none is given as a value."], "on_the_method": {"known_error": "None applies, since it gives no value."}}, "run_times": {"this_property": ["The learned potential PET-OMat, first guess at the structure, which DFT may not use (12 atoms): 12 s on 4 vCPUs (AMD EPYC).", "The learned potential PET-OMat, screening and relaxations of candidate slabs, 4 runs (at most 128 atoms): from 78 s (1 face) to 7.6 min (12 faces) on 16 vCPUs (AMD EPYC), summing to 13 min.", "r²SCAN single point, 16 runs: from 12 s (24 atoms, 25 k-points, cell with vacuum) to 7.9 min (60 atoms, 54 k-points, cell with vacuum) on 16 vCPUs, summing to 22 min.", "r²SCAN single point, 9 runs: from 18 s (12 atoms, 60 k-points) to 64 s (24 atoms, 20 k-points, cell with vacuum) on 4 vCPUs (Intel Xeon), summing to 5.4 min.", "r²SCAN relaxation in a fixed cell, 6 runs (cell with vacuum): from 13 s (24 atoms, 9 k-points, 6 steps) to 72 s (36 atoms, 16 k-points, 8 steps) on 16 vCPUs, summing to 4.3 min.", "r²SCAN single point with band energies, 3 runs (cell with vacuum): from 28 s (36 atoms, 20 k-points, bands at 16 k-points) to 3.7 min (72 atoms, 15 k-points, bands at 17 k-points) on 16 vCPUs, summing to 5.2 min.", "r²SCAN single point with band energies, 2 runs (12 atoms, bands at 1 k-point): 16 s (36 k-points) and 24 s (84 k-points) on 4 vCPUs (Intel Xeon).", "HSE06 single point with band energies (12 atoms, 84 k-points, bands at 1 k-point): 44 s on 16 vCPUs (Intel Xeon).", "HSE06 single point, 3 runs (cell with vacuum): from 40 s (24 atoms, 9 k-points) to 2.1 min (48 atoms, 6 k-points) on 16 vCPUs (Intel Xeon), summing to 4.0 min.", "r²SCAN single point (36 atoms, 63 k-points, cell with vacuum): 85 s on 16 vCPUs (AMD EPYC).", "Together these used 14 vCPU-hours.", "These runs were for 6 cuts of its faces together."]}}